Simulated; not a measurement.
{"step": "Si–O + NH₃ → Si–NH₂ + H–O", "site": "one of the stack's own Si–O bonds", "place": "0.5 Å into the amorphous SiO₂ from interface 1, the upper (001) face of Si₀.₇₅Ge₀.₂₅ under SiO₂", "stack": "HfO₂/SiO₂ on Si₀.₇₅Ge₀.₂₅(001)", "series": ["the reactions of one bond (at Si96–O107, one of the stack's own Si–O bonds) in a stack of HfO₂/SiO₂ on Si₀.₇₅Ge₀.₂₅(001), by the reagent"], "model": "The clean cell has 289 atoms and is 10.9 × 10.9 Å in the plane. It repeats 16 Å of Si₀.₇₅Ge₀.₂₅, 6 Å of amorphous SiO₂, 10 Å of amorphous HfO₂ and 6 Å of amorphous SiO₂, with no vacuum. The cell is a periodic stack of 16 Å of Si₀.₇₅Ge₀.₂₅(001), at Si's r²SCAN lattice in the plane, and 10 Å of amorphous HfO₂, of about 9.5 g/cm³, with 6 Å of amorphous SiO₂ between them on each side. The alloy is ordered, and its outermost plane on each face is all Si. The channel's two faces have 24 Si–O and 4 Si–H bonds, and 2 Si–Si between their own atoms. The film has just enough oxygen to close every shell. The learned potentials NEP89 and PET-MAD melted the film and cooled it over about 160 ps, with restraints that kept the faces' chosen bonds, the layers and a small dipole, and kept it from crystallising. It was chosen from several such quenches for a clean gap and a weak field in the channel, in r²SCAN, as HfO₂/SiO₂ on Si(001), whose elements were then changed. r²SCAN made and undid 12 defects in it, to let it settle, and relaxed its atoms and its period. A real interface has many local structures, and this is only one model.", "method": "Plane-wave PAW DFT in our DFT code, with waves that fade out about a cutoff of 510 eV and end at 561, the one k-point (¼, ¼, ¼) and 0.01 eV of Gaussian smearing. A model of springs sketched routes for this step, with its possible partners and the sides from which they meet. A learned potential followed those, and proposed 3 routes. The meta-GGA r²SCAN took a single point at each one's top, and relaxed the ends of each, with all atoms free in a fixed lattice. It ran a climbing-image nudged elastic band of five inner images on 2 of them, and the one with about the lowest top is given, with a preference for the named bonds and for low ends. The screened hybrid HSE06 then relaxed that route's ends and band again. The values in the double range-separated hybrid HISS are single points on HSE06's structures. The values in r²SCAN+rVV10 and the GGA RPBE are single points on r²SCAN's structures. The periodic images of each stage's fitted dipole are removed by this study's own model of layered dielectrics. Every functional's start, top and end were solved with a search for lower electronic states. This is one step at one site of one model, and another mechanism can be lower. The energies have no vibrations, tunnelling or temperature.", "known_errors": "Against 10 measured activation energies of H₂'s reaction with dangling bonds and of the H's loss, with zero-point terms, HSE06 was 0.35 eV off on average (16% of their size). That missed our marks, but beat predicting no change between like cases. The others' mean misses were: HISS 0.36 eV (17%), r²SCAN 0.39 eV (18%). At the Si and Ge of a channel, its barriers counted from H₂ in the gas were on average 0.33 eV too low (21%), and its energies to free an H atom 0.48 eV too high (18%). Some of the measured barriers count from H₂ dissolved in the oxide, which could move that first error by 0.1 eV (6%) either way. Those are all in Si, SiGe, SiC or SiO₂, and no other material's, passivant's or step's energy was checked. In 162 cases drawn at random, a wider search from another seed found a top over 0.1 eV lower in r²SCAN for 11, by up to 1.05 eV (65% of its barrier). In 124 cases, VASP's r²SCAN barrier on the same structures differed by 0.01 eV on average (0.9%).", "notes": ["In HSE06 the molecule starts bonded to Hf140, 1.70 eV under the separated parts, so the barrier from the start includes freeing it from there.", "In HSE06 an atom over 5 Å away moves by over 0.4 Å between the ends, so the energies may include a change in the stack itself.", "In r²SCAN another route's end, with the products placed otherwise, lies 0.14 eV under this one's, so the barrier from there is that much higher.", "The two paths differ in whether O132–Hf285, O173–Hf208, Hf239–O273, Hf239–O286, O121–Hf239, O190–Hf230 and Hf245–O249 change, so some of the functionals' spread may come from that."], "conventions": "The reaction energy is the end's less the start's. Each is this route's own local minimum, with the reactants or the products side by side, and their lowest form can lie well under it. Atoms keep their numbers in the clean stack, but for added ones and the site's own H, which follow those, and z runs across the layers. Each near atom is given in one periodic image, so a bond may cross the cell's edge. An IAO charge is an atom's charge in our DFT code's intrinsic atomic orbitals.", "bonds_in_HSE06": {"broken": ["Si96–O107", "O132–Hf285", "Hf140–N290", "O173–Hf208", "Hf239–O273", "Hf239–O286", "N290–H293"], "formed": ["Si96–N290", "O107–H293", "O121–Hf239", "O190–Hf230", "Hf245–O249"]}, "barrier_eV": {"HSE06": 3.09, "HISS": 3.14, "r²SCAN": 3.12, "r²SCAN+rVV10": 3.11, "RPBE": 3.35}, "reverse_barrier_eV": {"HSE06": 0.6, "HISS": 0.69, "r²SCAN": 0.43, "r²SCAN+rVV10": 0.43, "RPBE": 0.23}, "reaction_energy_eV": {"HSE06": 2.49, "HISS": 2.44, "r²SCAN": 2.7, "r²SCAN+rVV10": 2.68, "RPBE": 3.12}, "eV over the neutral site alone and NH₃ in the gas": {"start": {"HSE06": -1.7, "HISS": -1.82, "r²SCAN": -1.89, "r²SCAN+rVV10": -2.13, "RPBE": -1.25}, "top": {"HSE06": 1.39, "HISS": 1.32, "r²SCAN": 1.23, "r²SCAN+rVV10": 0.98, "RPBE": 2.09}, "end": {"HSE06": 0.79, "HISS": 0.62, "r²SCAN": 0.81, "r²SCAN+rVV10": 0.55, "RPBE": 1.87}}, "agreement_of_the_functionals": {"spread_of_the_barrier": "0.26 eV, or 8% of HSE06's barrier", "all_give_the_reaction_energy_one_sign": true}, "paths": {"HSE06": {"distance_along_it_angstrom": [0.0, 1.46, 4.42, 7.18, 10.1, 12.61, 15.02], "uncorrected_energy_eV": [0.0, 0.03, 1.63, 1.89, 1.93, 3.08, 2.48], "lengths_angstrom": {"Si96–O107": [1.65, 1.65, 1.65, 1.66, 1.68, 2.43, 3.45], "Si96–N290": [5.16, 4.84, 3.17, 2.07, 2.05, 1.85, 1.73], "O107–H293": [5.08, 4.0, 2.73, 2.41, 2.46, 1.41, 0.99], "O121–Hf239": [3.11, 3.08, 3.08, 3.1, 3.07, 2.55, 2.49], "O132–Hf285": [2.35, 2.35, 2.35, 2.34, 2.36, 3.24, 3.04], "Hf140–N290": [2.29, 2.29, 3.75, 4.34, 4.89, 5.24, 5.5], "O173–Hf208": [2.28, 2.31, 2.47, 2.51, 2.48, 2.39, 2.93], "O190–Hf230": [3.08, 3.07, 3.08, 3.09, 3.11, 3.07, 2.62], "Hf239–O273": [2.44, 2.44, 2.47, 2.45, 2.45, 2.75, 3.09], "Hf239–O286": [2.71, 2.73, 2.84, 2.81, 2.88, 3.3, 3.39], "Hf245–O249": [2.96, 2.96, 2.94, 2.95, 2.92, 2.63, 2.35], "N290–H293": [1.01, 1.02, 1.01, 1.01, 1.02, 1.11, 1.65]}}, "r²SCAN": {"distance_along_it_angstrom": [0.0, 2.04, 5.14, 7.13, 9.35, 11.87, 13.49], "uncorrected_energy_eV": [0.0, 0.09, 1.73, 1.89, 1.93, 3.11, 2.68], "lengths_angstrom": {"Si96–O107": [1.65, 1.65, 1.65, 1.66, 1.67, 2.4, 2.87], "Si96–N290": [5.15, 4.65, 2.8, 2.09, 2.06, 1.85, 1.73], "O107–H293": [5.22, 3.71, 2.56, 2.39, 2.44, 1.35, 0.97], "Hf140–N290": [2.29, 2.31, 3.91, 4.31, 4.62, 5.32, 5.5], "N290–H293": [1.02, 1.02, 1.01, 1.02, 1.02, 1.15, 2.0]}}}, "hydrogen's_vibrations_in_r²SCAN": {"moving_atoms_with_all_others_held": ["H293"], "harmonic_modes_per_cm": {"start": [979, 1203, 3404], "top": ["151i", 1380, 1934], "end": [526, 990, 3551]}, "zero_point_energy_to_add_eV": {"barrier": {"H": -0.141, "D": -0.1}, "reverse_barrier": {"H": -0.109, "D": -0.077}, "reaction_energy": {"H": -0.032, "D": -0.023}}}, "rates": {"about": "Estimates as (kT/h) exp(−barrier/kT), with any zero-point term above, and with no entropy or tunnelling. They are for atoms that already lie as at that end, so the supply of a reactant isn't in them. A barrier under 0.15 eV has none, nor has a path with no top between its ends, or an end that is held or that lies over a dip. The isotope ratio is from the harmonic partition functions of the modes above. An error of 0.1 eV is a factor of 18 at 125 °C, and of 6 at 400 °C.", "forward at 125 °C": {"log10_per_second": {"HSE06": -24.4, "HISS": -25.0, "r²SCAN": -24.8, "r²SCAN+rVV10": -24.7, "RPBE": -27.7}, "spread_in_decades": 3.3, "rate_over_that_with_D_for_every_moving_H": 3.5}, "forward at 400 °C": {"log10_per_second": {"HSE06": -8.9, "HISS": -9.3, "r²SCAN": -9.2, "r²SCAN+rVV10": -9.1, "RPBE": -10.9}, "spread_in_decades": 2.0, "rate_over_that_with_D_for_every_moving_H": 2.3}, "reverse at 125 °C": {"log10_per_second": {"HSE06": 6.7, "HISS": 5.6, "r²SCAN": 8.9, "r²SCAN+rVV10": 8.9}, "spread_in_decades": 3.3, "rate_over_that_with_D_for_every_moving_H": 3.0}, "reverse at 400 °C": {"log10_per_second": {"HSE06": 9.5, "HISS": 8.8, "r²SCAN": 10.7, "r²SCAN+rVV10": 10.7}, "spread_in_decades": 1.9, "rate_over_that_with_D_for_every_moving_H": 2.2}}, "electrons_in_HSE06": {"gap of Si₀.₇₅Ge₀.₂₅, eV": 0.91, "start": {"iao_charges": {"N290": -0.78, "H291": 0.34, "H292": 0.34, "H293": 0.34, "Si96": 1.09, "O107": -0.9}}, "top": {"iao_charges": {"N290": -0.76, "H291": 0.33, "H292": 0.34, "H293": 0.35, "Si96": 1.01, "O107": -0.99}, "localised orbitals over the valence edge of Si₀.₇₅Ge₀.₂₅": [{"eV": -3.03, "spin": "both", "filling": 1.0, "largest_shares": {"O107": 0.23}}]}, "end": {"iao_charges": {"N290": -0.91, "H291": 0.32, "H292": 0.32, "H293": 0.38, "Si96": 0.98, "O107": -0.89}}}, "ends_in_HSE06": {"start": [{"atom": "N290", "bonds_angstrom": {"H292": 1.015, "H293": 1.015, "H291": 1.019, "Hf140": 2.291}, "bond_angles_degrees": [106.7, 107.2, 107.7, 110.9, 111.1, 112.9]}, {"atom": "H291", "bonds_angstrom": {"N290": 1.019}}, {"atom": "H292", "bonds_angstrom": {"N290": 1.015}}, {"atom": "H293", "bonds_angstrom": {"N290": 1.015}}, {"atom": "Si96", "bonds_angstrom": {"O99": 1.63, "O107": 1.646, "Si88": 2.362, "Ge87": 2.445}, "bond_angles_degrees": [99.7, 103.9, 104.8, 107.4, 114.2, 124.8]}, {"atom": "O107", "bonds_angstrom": {"Si175": 1.632, "Si96": 1.646}, "bond_angles_degrees": [149.0]}], "end": [{"atom": "N290", "bonds_angstrom": {"H291": 1.012, "H292": 1.013, "Si96": 1.731}, "bond_angles_degrees": [108.5, 115.0, 119.9]}, {"atom": "H291", "bonds_angstrom": {"N290": 1.012}}, {"atom": "H292", "bonds_angstrom": {"N290": 1.013}}, {"atom": "H293", "bonds_angstrom": {"O107": 0.992}}, {"atom": "Si96", "bonds_angstrom": {"O99": 1.643, "N290": 1.731, "Ge87": 2.324, "Si88": 2.352}, "bond_angles_degrees": [101.4, 103.6, 108.9, 109.4, 114.1, 119.3]}, {"atom": "O107", "bonds_angstrom": {"H293": 0.992, "Si175": 1.6}, "bond_angles_degrees": [115.5]}]}, "near_atoms_in_HSE06_angstrom": {"start": {"H293": [-3.88, -1.4, 1.98], "N290": [-3.53, -0.45, 1.98], "O107": [0.58, -0.64, -0.33], "H292": [-2.93, -0.34, 1.18], "H291": [-4.33, 0.17, 1.84], "Si96": [-0.07, -0.88, -1.82], "Si175": [1.48, -1.2, 0.92], "O99": [-1.27, -1.95, -1.55], "O205": [2.9, -0.44, 0.93], "O242": [0.69, -0.96, 2.34], "O201": [-1.65, 1.45, 2.71], "O100": [2.88, 1.55, -0.74], "H104": [-3.04, 2.11, -0.65], "Si275": [3.85, 0.67, 0.23], "O129": [1.75, -2.78, 0.72], "Ge87": [-1.29, 0.8, -3.1], "O289": [-0.86, 3.75, 1.71], "Si88": [1.41, -1.87, -3.37], "Si95": [-2.49, -2.95, -1.99], "Si269": [0.82, -0.72, 3.94], "O169": [-2.38, -3.2, 2.01], "O105": [-0.12, 4.35, -0.78], "Si93": [-3.27, 1.7, -2.07], "Si89": [3.11, 2.36, -2.16], "Hf140": [-2.43, 0.09, 3.92], "O106": [-3.21, -3.28, -0.56], "O214": [4.57, 1.54, 1.39], "O252": [-0.56, -0.18, 4.7], "O103": [5.05, -0.05, -0.62], "Si160": [-3.0, -4.1, 0.81], "O139": [-2.03, -2.08, 4.23], "O249": [0.95, -2.14, 4.78], "Ge80": [0.0, -3.24, -4.75], "Ge79": [-2.64, -0.52, -4.7], "O190": [-0.53, -4.19, 3.82], "O286": [-3.01, 1.6, 5.27], "O173": [-4.2, -0.48, 4.78], "O121": [2.71, 2.45, 5.06], "Hf230": [-0.8, -2.07, 6.04], "O143": [-5.08, -2.94, 4.41], "Hf208": [-3.89, 0.46, 6.83], "Hf239": [-5.2, 3.19, 5.52], "Hf245": [2.07, -2.69, 7.46], "O132": [5.38, 5.32, 4.89], "O273": [-4.62, 2.5, 7.79], "Hf285": [4.38, -4.89, 6.91]}, "top, those over 0.1 Å from the start": {"H293": [0.0, 0.0, 0.0], "N290": [-0.11, 0.77, -0.79], "O107": [0.43, -1.34, 0.07], "H292": [0.8, 1.24, -0.83], "H291": [-0.85, 1.45, -0.71], "Si96": [-0.34, -0.53, -2.08], "Si175": [1.6, -1.49, 1.11], "O99": [-1.52, -1.58, -1.68], "O242": [1.02, -1.19, 2.63], "O201": [-1.37, 1.22, 2.7], "O100": [2.76, 1.53, -0.85], "H104": [-2.99, 2.13, -0.85], "Si275": [3.76, 0.62, 0.12], "O129": [2.22, -2.97, 1.03], "Ge87": [-1.53, 0.9, -3.53], "O289": [-0.61, 3.54, 1.67], "Si88": [1.3, -1.69, -3.35], "Si95": [-2.51, -2.83, -2.0], "Si269": [1.05, -0.84, 4.19], "O169": [-2.24, -3.19, 2.06], "Si93": [-3.38, 1.76, -2.25], "Si89": [3.05, 2.41, -2.23], "Hf140": [-2.16, -0.08, 3.96], "O106": [-3.0, -3.33, -0.53], "O214": [4.46, 1.52, 1.25], "O252": [-0.38, -0.33, 4.86], "O103": [4.94, -0.06, -0.77], "Si160": [-2.8, -4.12, 0.86], "O139": [-1.83, -2.17, 4.29], "O249": [1.19, -2.23, 5.06], "Ge80": [-0.07, -3.11, -4.76], "Ge79": [-2.88, -0.53, -4.9], "O190": [-0.34, -4.23, 3.85], "O286": [-2.61, 1.28, 5.3], "O173": [-4.02, -0.66, 4.63], "O121": [3.17, 2.46, 5.04], "Hf230": [-0.72, -2.21, 6.13], "O143": [-5.04, -3.11, 4.39], "Hf208": [-3.77, 0.31, 6.8], "Hf239": [-5.29, 3.21, 5.31], "O132": [5.68, 5.05, 4.41], "O273": [-4.85, 2.57, 7.94], "Hf285": [4.43, -4.81, 7.21]}, "end, those over 0.1 Å from the start": {"H293": [-0.06, -0.44, 0.34], "N290": [0.12, 0.53, -0.99], "O107": [0.12, -1.07, 1.09], "H292": [1.1, 0.78, -0.87], "H291": [-0.44, 1.36, -0.88], "Si96": [-0.35, -0.51, -2.29], "Si175": [1.66, -1.36, 1.39], "O99": [-1.34, -1.69, -1.71], "O205": [2.74, -0.44, 0.61], "O242": [1.83, -1.1, 2.97], "O201": [-1.44, 1.28, 2.72], "O100": [2.82, 1.62, -0.9], "H104": [-2.96, 2.14, -0.87], "Si275": [3.75, 0.67, 0.05], "O129": [2.02, -2.88, 0.96], "Ge87": [-1.6, 0.94, -3.6], "O289": [-0.57, 3.55, 1.68], "Si88": [1.3, -1.7, -3.47], "Si95": [-2.46, -2.84, -2.02], "Si269": [1.21, -0.81, 4.4], "O169": [-2.25, -3.21, 2.07], "Si93": [-3.39, 1.8, -2.26], "Si89": [3.06, 2.46, -2.3], "Hf140": [-2.27, -0.07, 3.93], "O106": [-2.96, -3.31, -0.54], "O214": [4.41, 1.52, 1.25], "O252": [-0.4, -0.61, 4.59], "O103": [4.96, -0.02, -0.79], "Si160": [-2.83, -4.11, 0.85], "O139": [-2.19, -2.16, 4.39], "O249": [1.35, -2.22, 5.26], "Ge80": [-0.07, -3.14, -4.83], "Ge79": [-2.9, -0.53, -4.96], "O190": [-0.43, -3.95, 4.07], "O286": [-2.59, 1.24, 5.34], "O173": [-4.19, -0.53, 4.25], "O121": [3.23, 2.47, 4.97], "Hf230": [-0.75, -2.25, 6.04], "Hf208": [-3.77, 0.46, 6.98], "Hf239": [-5.31, 3.25, 5.2], "O132": [5.54, 5.18, 4.48], "O273": [-4.53, 2.31, 8.05], "Hf285": [4.46, -4.84, 7.18]}}, "other_routes_in_r²SCAN": ["Its top lies 0.00 eV over the given one's, and in it Si96–N290 doesn't change as named."], "run_times": ["r²SCAN relaxation in our DFT code (289 atoms): 197 s on 16 vCPUs (AMD EPYC).", "r²SCAN single point with a search for lower states in our DFT code, 3 runs (289 to 293 atoms): 242 to 308 s each on 32 vCPUs (AMD EPYC).", "sketches of the reaction's routes from a model of springs: 4 s on 2 vCPUs (AMD EPYC).", "searches for saddles and their ends with a learned potential, and not DFT (293 atoms): 154 s on one shared H100.", "r²SCAN single point in our DFT code, 3 runs (293 atoms): 94 to 111 s each on 16 vCPUs (AMD EPYC, Intel Xeon).", "r²SCAN relaxation of a reaction's end in our DFT code, 6 runs (293 atoms): 445 to 2,678 s each on 16 vCPUs (AMD EPYC, Intel Xeon).", "r²SCAN elastic band in our DFT code, 2 runs (293 atoms): 894 to 2,171 s each on 32 vCPUs (AMD EPYC).", "r²SCAN single point with a search for lower states in our DFT code (293 atoms): 21 s on one H100.", "HSE06 relaxation in our DFT code (289 atoms): 642 s on 32 vCPUs (AMD EPYC).", "HSE06 single point with a search for lower states in our DFT code (289 atoms): 87 s on one H200.", "HSE06 relaxation of a reaction's end in our DFT code, 2 runs (293 atoms): 27 to 63 s each on one H100.", "HSE06 elastic band in our DFT code (293 atoms): 341 s on one H100.", "HSE06 single point with a search for lower states in our DFT code, 3 runs (293 atoms): 83 to 86 s each on one H100.", "HISS single point with a search for lower states in our DFT code, 4 runs (289 to 293 atoms): 101 to 122 s each on one H100.", "RPBE single point with a search for lower states in our DFT code, 3 runs (289 to 293 atoms): 91 to 342 s each on 32 vCPUs (AMD EPYC, Intel Xeon).", "RPBE single point with a search for lower states in our DFT code (293 atoms): 17 s on one H100.", "r²SCAN+rVV10 single point with a search for lower states in our DFT code, 4 runs (289 to 293 atoms): 119 to 473 s each on 32 vCPUs (AMD EPYC, Intel Xeon).", "r²SCAN displacements of hydrogen in our DFT code, 3 runs (293 atoms): 412 to 1,568 s each on 16 vCPUs (AMD EPYC, Intel Xeon)."]}